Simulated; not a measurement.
{"formula": "NaFeZr2F11", "space_group": "C2/m", "property": "dielectric response", "method": {"name": "r²SCAN+U (U = 2.5 eV on Fe) finite displacements for the vibrations and the Born charges, by forces and Berry phases, and HSE06 perturbation theory for the electronic permittivity, at 0 K, in its magnetic order and averaged over that order's domains", "program": "dft", "known_error": "In our tests of this method on magnetic insulators in which HSE06 gave a value, most of them with a U, the electronic permittivity was typically 5% from the measured one (12 crystals, whose mean errors reached 10%), and the static one typically 7% (15, many measured at room temperature, whose mean errors reached 21%)."}, "notes": ["Perturbation theory here doesn't take r²SCAN with spin, so the electronic permittivity is HSE06's, on the same structure.", "The indices and the reflectance, at normal incidence, hold well below the gap and above the vibrations, and the polarisability is by Clausius and Mossotti's relation. A single permittivity is a mean over directions, and the single index and the reflectance follow from the mean electronic permittivity. The principal indices are listed lowest first, and the birefringence is their spread.", "Tensors have x along a and y in the plane of a and b, and a Born tensor is that of the atom at its site's listed position, with a row for each direction of the field. An element's sites are numbered in the structure's order.", "The listed frequencies are harmonic, at Γ and transverse, with each degenerate set given once, and a negative one is imaginary. Stability away from Γ wasn't calculated.", "The remaining notes are on the crystal's structure and ground state.", "In our tests on five chlorides and bromides, the gap in r²SCAN with a U was up to 1.5 eV too narrow. We have tested no fluoride, whose gap may be several eV too narrow.", "r²SCAN+U can choose the wrong magnetic order, or give one to a crystal that really has none."], "caution": "Some of these results are doubtful; see the notes after them.", "values": {"static_permittivity": null, "electronic_permittivity": 2.14, "ionic_permittivity": null, "refractive_index": 1.46, "principal_refractive_indices": [1.453, 1.467, 1.47], "birefringence": 0.017, "reflectance_below_the_gap": 0.035, "electronic_polarisability_Å3_per_formula_unit": 14.3, "static_permittivity_tensor": null, "electronic_permittivity_tensor": [[2.12, 0, -0.02], [0, 2.15, 0], [-0.02, 0, 2.15]], "born_charges_e": [{"site": "Na", "mean": 1.17, "tensor": [[1.2, 0, 0.04], [0, 1.25, 0], [0.07, 0, 1.06]]}, {"site": "Fe", "mean": 2.5, "tensor": [[2.64, 0, 0.29], [0, 2.5, 0], [0.18, 0, 2.35]]}, {"site": "Zr", "mean": 4.62, "tensor": [[4.55, 0, -0.24], [0, 4.39, 0], [-0.2, 0, 4.91]]}, {"site": "F1", "mean": -1.27, "tensor": [[-0.99, 0, 0.91], [0, -0.61, 0], [0.91, 0, -2.22]]}, {"site": "F2", "mean": -1.15, "tensor": [[-0.81, 0, 0.53], [0, -0.91, 0], [0.53, 0, -1.73]]}, {"site": "F3", "mean": -1.24, "tensor": [[-2.07, 0, -0.7], [0, -0.64, 0], [-0.69, 0, -1.0]]}, {"site": "F4", "mean": -1.08, "tensor": [[-1.67, 0, -0.49], [0, -0.63, 0], [-0.51, 0, -0.94]]}, {"site": "F5", "mean": -1.17, "tensor": [[-0.71, -0.22, 0.14], [-0.24, -1.89, 0.53], [0.14, 0.46, -0.91]]}], "infrared_active_frequencies_cm-1": [-57, 49, 84, 106, 115, 133, 143, 189, 201, 206, 208, 219, 240, 285, 288, 298, 345, 392, 407, 451, 459, 489, 548, 627], "permittivity_that_each_adds": null, "other_optical_frequencies_cm-1": [18, 74, 79, 123, 138, 169, 177, 207, 221, 238, 258, 325, 390, 442, 450, 514, 581, 608], "highest_polar_longitudinal_frequency_cm-1": 677}, "structure": {"cell": {"a": 9.152, "b": 6.764, "c": 7.823, "beta": 116.49}, "sites": [["Na", "2a", 0, 0, 0], ["Fe", "2c", 0, 0, 0.5], ["Zr", "4i", 0.4948, 0, 0.7654], ["F", "2d", 0, 0.5, 0.5], ["F", "4g", 0, 0.3294, 0], ["F", "4i", 0.2457, 0, 0.6514], ["F", "4i", 0.267, 0, 0.1068], ["F", "8j", 0.0188, 0.2078, 0.3094]], "relaxed_in": "r²SCAN+U (U = 2.5 eV on Fe)", "starting_structure": "a measured one from the Crystallography Open Database"}, "ground_state": {"method": "r²SCAN+U", "program": "dft", "energy_above_hull_meV_per_atom": 3, "magnetic_order": "antiferromagnetic", "kind_of_order_is_decided_in_this_method": false}, "notes_on_the_results": {"notes": ["The static permittivity is too unsure to count as a result. A vibration at Γ is imaginary, at 57i cm⁻¹, so in r²SCAN+U the crystal would distort, unless zero-point motion or heat holds it. The ions' response holds only at a minimum. Moving the atoms along the vibration at 57i cm⁻¹ would lower the space group to Cm. From the electrons and the real vibrations alone, the static permittivity would be 7.03 along b, and from 5.31 to 11.3 in the plane of a and c, with a mean of 7.89. That leaves out a polar vibration that came out imaginary or at zero, so a real crystal's value may be far higher for a field along that vibration's dipole.", "The lowest optical vibration's kinetic energy is 88% Na, and the highest one's 95% F.", "The structure's symmetry forbids piezoelectricity.", "For comparison, the crystal was relaxed again and calculated wholly in PBEsol, with a U of 3.5 eV on Fe. Its volume there is 0.2% larger. Its gap on the k-mesh is then 3.15 eV. That gives a mean electronic permittivity of 2.34 and no firm static one, with the lowest vibration at 49i cm⁻¹. That relaxation, and any run in PBEsol with phonons or Berry phases, count in this record's times, but not in its values.", "The remaining notes are on the crystal's structure and ground state.", "The magnetic order is undecided, since the lowest states are too close to rank with confidence.", "The gap depends on the order: in r²SCAN+U and on the same k-points, another state, with a net moment of 4.0 μB per formula unit, has a gap that is 0.05 eV narrower."]}, "run_times": {"this_property": ["r²SCAN+U finite-difference Γ-point phonons with their ground state (30 atoms, 24 k-points, spin-polarised): 19 min on 16 vCPUs (AMD EPYC).", "r²SCAN+U single point with Berry-phase polarisation, 46 runs (30 atoms, 36 k-points, spin-polarised): 20 s to 1.9 min each on 16 vCPUs, summing to 41 min.", "HSE06 single point (30 atoms, 6 k-points, spin-polarised): 7.8 min on 16 vCPUs (AMD EPYC).", "HSE06 DFPT permittivity and Born charges with their ground state (30 atoms, 6 k-points, further k-points of its own for the field's response, spin-polarised): 4.8 min on 32 vCPUs (AMD EPYC).", "PBEsol+U single point, 3 runs (30 atoms, spin-polarised): from 9 s (24 k-points) to 31 s (96 k-points) on 16 vCPUs (AMD EPYC), summing to 51 s.", "PBEsol+U search for the lowest filling of the orbitals (30 atoms, 6 k-points, spin-polarised, light settings): 4.1 min on 4 vCPUs (AMD EPYC).", "PBEsol+U relaxation (30 atoms, 24 k-points, spin-polarised, 6 steps): 23 s on 16 vCPUs (AMD EPYC).", "PBEsol+U single point with band energies, 2 runs (30 atoms, 96 k-points, spin-polarised): 29 s (bands at 29 k-points) and 56 s (bands at 114 k-points) on 16 vCPUs (AMD EPYC).", "PBEsol+U DFPT Γ-point phonons, permittivity and Born charges with their ground state (30 atoms, 24 k-points, spin-polarised): 57 min on 16 vCPUs (AMD EPYC).", "Together these used 37 vCPU-hours."]}}